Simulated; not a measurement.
{"material": "amorphous SiO₂/largely crystalline HfO₂ with an oxide layer of 50% Nd and 50% Sc", "family": "dipole layers between amorphous silica and largely crystalline hafnia", "design": {"dopant": "Sc", "codopant": "Nd", "share": 50}, "added_cations_1e14_per_cm2": {"Nd": 3.63, "Sc": 3.63}, "method": "Learned potentials made this structure. NEP89 quenched the two films, and PET-MAD relaxed them, and then, with every mass set to 25 u, melted the middle of the stack at 5000 K, held it at 3200 K for 4.5 ps, cooled it to 1400 K in 9 ps and then to 100 K, and relaxed it. r²SCAN in our DFT code at 500 eV (PAW, Γ point, dipole correction) then relaxed it for up to 12 steps, towards 0.12 eV/Å. Atoms tagged 0 stayed where the potentials put them, and those tagged 2 moved as one body. The undoped stacks' and crystalline oxides' values were calculated beforehand in our DFT code, with the same PAW files. A threshold shift is the vacuum step of a blank, which is the same stack with a layer of HfO₂, less this stack's. The learned potential is poor for open 4f shells, so it melted La in place of Nd, and only the DFT relaxation tells the two apart. There Nd is trivalent, with its 4f electrons held in the core, so their levels are left out of the gap.", "check_against_measurements": "This method missed its check: for six elements, differences between mean shifts were 0.32 V off, where 0.25 was allowed and predicting no change gives 0.44. That supports a large change's direction, and not its size. The other quantities are unchecked. No measured shift was compared for Nd. Measured with Sc alone, in other stacks: −0.05 V for a whole film of its oxide, with fixed charge taken out (Adachi et al., ECS Transactions 11(4), 157, 2007).", "limits": "There is no silicon channel, gate metal or fixed charge, and the layer was put at the interface by hand. The potentials have no explicit long-range electrostatics. PET-MAD's energies favour large dipoles more than r²SCAN's do, so it probably exaggerates differences between layers. The slab's free faces can set its gap. The melt's height is fixed by an assumed volume for each oxide, which the added thickness mostly repeats.", "note": "This is one small glass. Its step scatters from glass to glass by 0.6 to 1.2 V, depending on the layer, so only the mean of many is a prediction. A state's shares are as our DFT code divides it among the atoms, and another division would give other shares.", "caution": "Some of these results are doubtful; see the notes after them.", "zero_of_the_shifts": "The blank only adds HfO₂ to HfO₂, which should shift nothing, yet its vacuum step lies 0.26 ± 0.05 V from that of the stack with no layer, for an unknown cause. So the zero of these shifts is unsure by about that much, and those from the blank were mostly more negative than the measured ones.", "threshold_shift_of_all_cells_V": {"mean": -0.433, "standard_error": 0.063, "cells": 128, "mean_from_the_stack_with_no_layer": -0.168}, "r2SCAN": {"vacuum_step_hafnia_less_silica_eV": -1.623, "slab_gap_eV": 4.043, "highest_filled_state_shares": {"Si": 0.03, "O": 0.95, "Hf": 0.0, "Nd": 0.0, "Sc": 0.01}, "lowest_empty_state_shares": {"Si": 0.22, "O": 0.54, "Hf": 0.08, "Nd": 0.07, "Sc": 0.09}, "threshold_shift_V": -0.399, "largest_force_left_eV_per_angstrom": 0.097, "dopants": {"Nd": {"effective_coordination_number": 5.85, "oxygen_bond_angstrom": 2.414, "share_of_its_oxygens_on_Si": 0.56, "share_of_its_oxygens_on_Hf": 0.56}, "Sc": {"effective_coordination_number": 4.99, "oxygen_bond_angstrom": 2.079, "share_of_its_oxygens_on_Si": 0.33, "share_of_its_oxygens_on_Hf": 0.71}}, "Si_O_Si_bridges": 39, "oxygens_on_one_Si": 17, "O_O_bonds": 0}, "structure_from_the_learned_potentials": {"cell_angstrom": [10.5, 10.5, 29.0], "elements": "Si O Si O Si O Si Si O O O Si O Si O O O Si O O O O Si O Si O O O O Si O O O O O O Si Si Si Si Si O O O O O Si O O O O O O O O O Si O O O Si Si O O O Si O Si O O Si Si O O Hf Hf O O Hf O Hf O O O O Hf Hf O Hf O Hf O O Hf O O O O O Hf O Hf O O O O Hf O O O O Hf O O Hf O O Hf Hf O O Hf O Hf Hf O Hf O O O Hf O O O Hf O O O O O O Hf Hf O O Nd Nd O O O O O O Sc O Nd O Sc Sc O Sc O Nd O", "tags": "01010000111111011111110110011001001011101000011110000010000101001101001012122112212112211222111221112121111122121111221112221212122122122212122211111111111111111111", "positions_angstrom": [[3.743, 9.258, 7.22], [5.3, 3.588, 10.933], [0.996, 9.025, 6.378], [4.358, 2.165, 13.678], [5.669, 6.847, 7.386], [3.729, 0.395, 7.433], [1.188, 6.043, 6.059], [9.689, 3.949, 5.827], [0.222, 8.297, 10.235], [4.057, 4.078, 15.522], [5.023, 6.013, 11.937], [8.734, 1.173, 9.264], [2.147, 6.799, 9.928], [2.02, 5.237, 10.315], [6.398, 7.084, 8.811], [4.076, 7.174, 14.62], [4.55, 1.355, 16.026], [5.13, 8.004, 15.376], [0.375, 4.588, 9.876], [8.941, 10.406, 10.218], [8.924, 3.495, 14.521], [3.506, 1.63, 10.775], [3.985, 4.706, 6.18], [9.033, 6.035, 13.894], [4.894, 2.704, 15.112], [5.349, 4.508, 5.254], [6.988, 3.467, 7.088], [6.986, 4.475, 12.903], [9.782, 9.338, 12.506], [10.188, 5.199, 8.493], [9.614, 4.097, 7.455], [0.747, 2.43, 11.364], [8.946, 6.193, 8.778], [3.477, 3.138, 6.419], [2.107, 5.136, 11.901], [4.702, 2.614, 8.5], [6.094, 4.893, 11.586], [9.453, 9.003, 10.944], [4.152, 2.951, 9.983], [4.295, 1.884, 7.116], [8.54, 4.566, 13.377], [2.595, 9.152, 6.07], [4.532, 5.652, 7.43], [8.241, 4.316, 5.122], [0.747, 9.041, 7.989], [2.971, 4.076, 9.701], [2.413, 4.181, 15.825], [8.203, 7.937, 10.657], [4.18, 9.812, 12.227], [8.18, 1.117, 6.084], [0.695, 7.567, 5.712], [9.844, 1.242, 8.093], [0.072, 10.287, 5.89], [0.232, 5.026, 5.241], [2.194, 9.672, 10.519], [2.716, 5.594, 5.655], [6.854, 4.629, 5.937], [5.634, 1.477, 6.303], [7.288, 1.22, 8.495], [9.483, 4.262, 12.075], [9.772, 1.103, 6.442], [10.053, 3.332, 10.919], [5.046, 8.304, 6.883], [3.22, 8.6, 8.613], [7.237, 5.416, 10.555], [7.702, 6.713, 9.717], [6.85, 6.189, 6.446], [1.659, 8.54, 9.357], [0.929, 5.877, 7.67], [10.278, 2.436, 5.643], [3.008, 0.179, 11.458], [7.044, 1.832, 6.998], [3.942, 6.852, 18.322], [2.992, 3.102, 21.865], [5.399, 1.285, 18.534], [1.744, 6.594, 23.452], [5.847, 4.849, 23.875], [6.929, 5.026, 19.325], [2.695, 10.1, 19.824], [0.597, 4.845, 23.878], [1.744, 3.096, 23.452], [1.584, 8.424, 19.925], [8.242, 3.096, 21.866], [6.52, 10.091, 18.113], [1.307, 10.265, 18.01], [9.655, 8.344, 22.347], [6.994, 3.097, 23.452], [1.675, 5.009, 14.644], [2.7, 2.995, 19.784], [0.599, 8.345, 23.872], [4.406, 8.348, 22.347], [5.521, 10.098, 22.062], [1.575, 4.678, 19.904], [8.144, 2.731, 16.187], [1.574, 1.27, 20.167], [0.599, 1.347, 23.874], [8.241, 6.6, 21.865], [3.868, 2.637, 18.108], [8.828, 7.377, 17.984], [0.068, 8.433, 18.511], [3.04, 4.85, 23.824], [8.128, 6.626, 19.694], [0.27, 6.593, 22.062], [1.299, 2.636, 18.098], [4.119, 8.536, 20.264], [3.896, 10.273, 18.113], [7.872, 10.072, 19.793], [4.069, 4.747, 20.097], [0.272, 3.097, 22.061], [2.99, 10.096, 21.864], [9.429, 8.387, 20.24], [9.656, 4.845, 22.348], [9.388, 4.836, 19.995], [6.694, 2.8, 17.919], [2.586, 1.059, 16.848], [5.593, 9.431, 14.864], [8.291, 1.35, 23.823], [1.742, 10.095, 23.449], [0.126, 6.458, 14.957], [0.897, 6.609, 18.462], [1.352, 7.675, 13.684], [9.656, 1.347, 22.348], [5.848, 1.347, 23.877], [6.992, 6.598, 23.45], [7.947, 3.171, 19.646], [3.041, 8.347, 23.822], [2.579, 6.516, 19.748], [3.04, 1.349, 23.817], [9.262, 1.398, 20.249], [8.288, 4.848, 23.82], [4.406, 4.848, 22.348], [6.817, 1.362, 19.992], [8.291, 8.347, 23.824], [8.24, 10.098, 21.866], [0.342, 4.594, 18.206], [5.52, 3.097, 22.063], [2.991, 6.597, 21.865], [5.849, 8.35, 23.874], [2.315, 4.817, 17.274], [0.268, 10.096, 22.062], [6.824, 8.198, 19.797], [4.408, 1.347, 22.346], [6.994, 10.097, 23.453], [5.52, 6.599, 22.06], [6.39, 3.15, 15.342], [2.109, 3.03, 13.019], [5.015, 4.849, 17.881], [8.444, 0.896, 15.876], [2.138, 0.537, 12.83], [8.906, 2.599, 10.077], [1.993, 2.603, 15.555], [9.252, 3.007, 18.03], [5.95, 7.562, 16.668], [0.024, 1.253, 18.762], [10.206, 8.394, 15.626], [8.01, 9.233, 16.284], [10.137, 5.268, 16.483], [5.187, 8.458, 18.601], [3.998, 0.163, 14.115], [9.219, 10.1, 18.273], [0.671, 9.434, 13.943], [4.178, 1.304, 20.231], [3.288, 7.319, 12.337], [2.386, 10.309, 15.322]]}, "structure_after_r2SCAN": {"cell_angstrom": [10.5, 10.5, 29.0], "elements": "Si O Si O Si O Si Si O O O Si O Si O O O Si O O O O Si O Si O O O O Si O O O O O O Si Si Si Si Si O O O O O Si O O O O O O O O O Si O O O Si Si O O O Si O Si O O Si Si O O Hf Hf O O Hf O Hf O O O O Hf Hf O Hf O Hf O O Hf O O O O O Hf O Hf O O O O Hf O O O O Hf O O Hf O O Hf Hf O O Hf O Hf Hf O Hf O O O Hf O O O Hf O O O O O O Hf Hf O O Nd Nd O O O O O O Sc O Nd O Sc Sc O Sc O Nd O", "tags": "01010000111111011111110110011001001011101000011110000010000101001101001012122112212112211222111221112121111122121111221112221212122122122212122211111111111111111111", "positions_angstrom": [[3.743, 9.258, 7.22], [5.262, 3.631, 10.911], [0.996, 9.025, 6.378], [4.169, 2.275, 13.611], [5.669, 6.847, 7.386], [3.729, 0.395, 7.433], [1.188, 6.043, 6.059], [9.689, 3.949, 5.827], [0.209, 8.307, 10.233], [3.918, 4.208, 15.474], [4.979, 6.085, 11.86], [8.728, 1.187, 9.256], [2.139, 6.832, 9.943], [2.016, 5.262, 10.299], [6.398, 7.084, 8.811], [4.014, 7.229, 14.505], [4.385, 1.496, 15.968], [5.042, 8.059, 15.289], [0.371, 4.61, 9.878], [8.925, 10.415, 10.194], [8.841, 3.6, 14.483], [3.468, 1.678, 10.758], [3.985, 4.706, 6.18], [8.956, 6.131, 13.749], [4.73, 2.826, 15.032], [5.349, 4.508, 5.254], [6.988, 3.467, 7.088], [6.924, 4.52, 12.857], [9.717, 9.384, 12.468], [10.188, 5.199, 8.493], [9.614, 4.097, 7.455], [0.722, 2.45, 11.327], [8.946, 6.193, 8.778], [3.477, 3.138, 6.419], [2.121, 5.164, 11.883], [4.702, 2.614, 8.5], [6.04, 4.948, 11.543], [9.426, 9.014, 10.915], [4.125, 2.983, 9.964], [4.295, 1.884, 7.116], [8.476, 4.638, 13.302], [2.595, 9.152, 6.07], [4.532, 5.652, 7.43], [8.241, 4.316, 5.122], [0.747, 9.041, 7.989], [2.947, 4.105, 9.655], [2.262, 4.331, 15.739], [8.185, 7.944, 10.643], [4.042, 9.818, 12.21], [8.18, 1.117, 6.084], [0.695, 7.567, 5.712], [9.844, 1.242, 8.093], [0.072, 10.287, 5.89], [0.232, 5.026, 5.241], [2.126, 9.763, 10.445], [2.716, 5.594, 5.655], [6.854, 4.629, 5.937], [5.634, 1.477, 6.303], [7.288, 1.22, 8.495], [9.459, 4.283, 12.045], [9.772, 1.103, 6.442], [10.028, 3.352, 10.893], [5.046, 8.304, 6.883], [3.22, 8.6, 8.613], [7.222, 5.418, 10.532], [7.7, 6.714, 9.709], [6.85, 6.189, 6.446], [1.644, 8.561, 9.348], [0.929, 5.877, 7.67], [10.278, 2.436, 5.643], [2.92, 0.242, 11.418], [7.044, 1.832, 6.998], [3.718, 7.042, 18.193], [2.728, 3.301, 21.734], [5.18, 1.474, 18.399], [1.48, 6.793, 23.321], [5.583, 5.048, 23.744], [6.671, 5.237, 19.184], [2.456, 10.292, 19.706], [0.333, 5.044, 23.747], [1.48, 3.295, 23.32], [1.346, 8.614, 19.807], [7.978, 3.295, 21.735], [6.299, 10.262, 17.989], [1.077, 10.449, 17.891], [9.392, 8.543, 22.216], [6.73, 3.296, 23.321], [1.535, 5.123, 14.537], [2.456, 3.185, 19.655], [0.336, 8.544, 23.741], [4.142, 8.547, 22.216], [5.257, 10.297, 21.931], [1.328, 4.868, 19.79], [7.957, 2.842, 16.08], [1.326, 1.462, 20.038], [0.335, 1.546, 23.744], [7.977, 6.799, 21.734], [3.653, 2.835, 17.997], [8.587, 7.583, 17.855], [-0.146, 8.613, 18.392], [2.776, 5.049, 23.693], [7.876, 6.825, 19.566], [0.006, 6.792, 21.931], [1.069, 2.825, 17.97], [3.872, 8.726, 20.133], [3.672, 10.458, 18.007], [7.64, 10.263, 19.664], [3.82, 4.942, 19.962], [0.008, 3.296, 21.93], [2.726, 10.295, 21.733], [9.189, 8.57, 20.113], [9.393, 5.044, 22.218], [9.131, 5.041, 19.876], [6.454, 3.012, 17.788], [2.385, 1.206, 16.751], [5.466, 9.52, 14.848], [8.027, 1.549, 23.692], [1.479, 10.294, 23.318], [0.008, 6.61, 14.837], [0.682, 6.795, 18.337], [1.317, 7.806, 13.656], [9.393, 1.546, 22.217], [5.584, 1.546, 23.746], [6.728, 6.796, 23.32], [7.698, 3.378, 19.511], [2.777, 8.546, 23.691], [2.348, 6.706, 19.614], [2.776, 1.548, 23.686], [9.016, 1.588, 20.117], [8.024, 5.047, 23.689], [4.142, 5.047, 22.217], [6.579, 1.56, 19.859], [8.028, 8.546, 23.693], [7.976, 10.297, 21.735], [0.114, 4.778, 18.09], [5.256, 3.296, 21.932], [2.727, 6.796, 21.734], [5.585, 8.549, 23.743], [2.138, 4.985, 17.178], [0.004, 10.295, 21.931], [6.582, 8.393, 19.692], [4.144, 1.546, 22.215], [6.73, 10.296, 23.322], [5.256, 6.798, 21.929], [6.245, 3.219, 15.172], [2.006, 3.115, 12.995], [4.756, 5.013, 17.811], [8.268, 1.013, 15.802], [2.062, 0.635, 12.782], [8.886, 2.623, 10.05], [1.84, 2.753, 15.45], [9.024, 3.191, 17.925], [5.824, 7.629, 16.603], [-0.214, 1.443, 18.635], [10.023, 8.538, 15.522], [7.834, 9.356, 16.242], [9.982, 5.455, 16.364], [4.956, 8.638, 18.484], [3.859, 0.25, 14.057], [8.994, 10.271, 18.155], [0.572, 9.549, 13.904], [3.934, 1.493, 20.102], [3.22, 7.361, 12.285], [2.232, 10.439, 15.256]]}, "notes_on_the_results": {"known_limit": "Where our DFT code holds a lanthanide's 4f shell in the core, it uses pslibrary's PAW files with an added f projector. That projector was set by agreement with VASP, so a repeat in VASP isn't wholly independent. "}, "run_times": ["melt and quench of 2 cells with the learned potential PET-MAD, 64 runs (164 atoms): 2,202 to 6,378 s each on 4 vCPUs (AMD EPYC, Intel Xeon).", "r²SCAN relaxation in our DFT code, 128 runs (164 atoms): 132 to 704 s each on 16 vCPUs (AMD EPYC, Intel Xeon).", "HSE06 single point in our DFT code, 4 runs (164 atoms): 435 to 778 s each on 16 vCPUs (AMD EPYC)."]}